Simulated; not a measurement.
{"formula": "Bi2Se3", "space_group": "Pnma", "property": "point defect", "of": {"defect": "Se vacancy", "site": ["Se", "4c", 0.2161, 0.25, 0.3027]}, "method": {"name": "DD-RSH-CAM supercell at one k-point, with the atoms held where r²SCAN+rVV10 left them after a search in PBEsol, and corrected for its size", "program": "VASP 6.6.1, with our DFT code for the band gap and the permittivities, and pydefect 0.10.1 for the correction", "known_error": "Seven anion vacancies' levels were 0.2 eV from measured ones on average."}, "notes": ["Charges from +2 to 0 were calculated, in a supercell of 60 atoms whose images lie 11.5 Å apart. There, at one mean-value k-point, away from Γ, VASP relaxed nine defect structures with PBEsol, and then, with r²SCAN+rVV10, the best at each charge that the defect held. A relaxation stops, often at its first step in the second functional, once it is predicted to gain under 4 meV more in the first or 8 meV in the second, and that gain is counted. One that runs out of steps may have up to 50 meV left. The size correction (after Kumagai and Oba) uses a static permittivity of 19 to 109 by axis. Of three sites it is on the one that is lowest at a charge of +2, by 0.17 and 0.48 eV in PBEsol. Its other charges were started only there, and on another site its levels may differ.", "The remaining notes are on the crystal's structure and ground state.", "A real form can lie above another if it is made at high pressure or temperature. DFT can also misrank two forms, as r²SCAN puts rutile above anatase, and hcp Co above bcc.", "Without spin–orbit coupling, the gap in r²SCAN+rVV10 of a compound of Pb, Bi or Po can be far wider than the real one, as it is in PbTe and Bi₂Te₃.", "With spin–orbit coupling a gap in r²SCAN+rVV10 is usually too narrow, so it needn't be nearer the real one than the gap without."], "caution": "Some of these results are doubtful; see the notes after them.", "values": {"host_band_gap_eV": 1.47, "stable_charges": [2, 0], "further_charges_may_be_stable": true, "transition_levels": [{"charges": "+2/0", "above_valence_band_eV": 1.25, "below_conduction_band_eV": 0.22}]}, "structure": {"cell": {"a": 11.963, "b": 4.121, "c": 11.541}, "sites": [["Bi", "4c", 0.0147, 0.25, 0.171], ["Bi", "4c", 0.3449, 0.25, 0.9614], ["Se", "4c", 0.0534, 0.25, 0.633], ["Se", "4c", 0.2161, 0.25, 0.3027], ["Se", "4c", 0.3745, 0.25, 0.5531]], "relaxed_in": "r²SCAN+rVV10", "starting_structure": "a measured one from the Crystallography Open Database"}, "ground_state": {"method": "r²SCAN+rVV10", "program": "our DFT code", "energy_above_hull_meV_per_atom": 11, "magnetic_order": "none"}, "notes_on_the_results": {"notes": ["VASP then ran DD-RSH-CAM on two of the defect's structures and on the perfect cell, with the atoms held. Those are the states that were stable in r²SCAN or might become so, and the hybrid hasn't tested any other charge. The valence-band top is the perfect cell's highest level, moved by r²SCAN's step from its k-point to the true top, and the gap of 1.5 eV is DD-RSH-CAM's by our DFT code. These values leave out spin–orbit coupling, which narrows the ground state's gap by 0.48 eV. DD-RSH-CAM's share of exact exchange falls from 100% at short range to 7% at long range, which is the inverse of the crystal's electronic permittivity, and is half way between at 0.4 Å.", "As the Fermi level rises through the gap, the defect's charge seems to go from +2 to 0. (+2/0) lies 1.25 eV above the valence-band top and 0.22 eV below the conduction-band bottom. It takes more than one electron at once (negative U), and there the charge +1 lies 0.21 eV higher by a hydrogen-like estimate. No negative state was found to be stable in the gap.", "Counting from the valence-band top, the study from r²SCAN+rVV10's energies, in HSE06's gap of 1.5 eV, has (+2/0) at 1.18 eV. That puts (+2/0) 0.35 eV below HSE06's conduction-band bottom.", "At a charge of +2, its 3 nearest Bi (at first 2.85 Å away) move about 0.35 Å outwards, and its nearest Se (at first 3.46 Å away) moves about 0.15 Å inwards. At a charge of 0, its 3 nearest Bi (at first 2.85 Å away) move by up to 0.2 Å outwards and 0.6 Å inwards, and its nearest Se (at first 3.46 Å away) moves about 0.1 Å inwards.", "No run was made at a negative charge, since the search stops where PBEsol shows no level of the defect's own for more electrons, so such a state isn't ruled out.", "The study in r²SCAN has these doubts, which the hybrid hasn't tested. With the Fermi level at the conduction-band bottom, Bi on Se's site and a distant vacancy of Bi together cost 1.0 eV less, so there this vacancy may turn into such a pair. A separate search, for the crystal's doping limits, found this defect lower, with a formation energy at the valence-band top of 2.48 eV at a charge of −1 and 3.46 eV at −2, though perhaps on another site. So a stable charge or a level may be missing or wrong here.", "The remaining notes are on the crystal's structure and ground state.", "The crystal lies 11 meV per atom above another structure of this formula, a measured one (COD 9011965) in space group R-3m.", "The ground state's band edges weren't searched for again with spin–orbit coupling, so its gap with that may be too wide."]}, "run_times": {"this_property": ["Our DFT code, r²SCAN DFPT permittivity and Born charges with their ground state (20 atoms, 40 k-points, further k-points of its own for the field's response): 2.7 min on 16 vCPUs (AMD EPYC).", "Our DFT code, RPA@r²SCAN dielectric matrix at one q-point with its ground state (20 atoms, 2 k-points, 2,373 empty bands, 100 eV screening cutoff): 1.8 min on 16 vCPUs (AMD EPYC).", "Our DFT code, DD-RSH-CAM single point (20 atoms, 32 k-points): 4.0 min on 32 vCPUs (AMD EPYC).", "Our DFT code, DD-RSH-CAM's screened stand-in single point with band energies (20 atoms, 32 k-points, bands at 5 k-points): 5.9 min on 32 vCPUs (AMD EPYC).", "Our DFT code, r²SCAN single point (20 atoms, 20 k-points): 21 s on 4 vCPUs (AMD EPYC).", "Our DFT code, r²SCAN single point (20 atoms, 84 k-points): 16 s on 16 vCPUs (AMD EPYC).", "Our DFT code, r²SCAN single point with band energies, 4 runs (20 atoms, 20 k-points): from 13 s (bands at 22 k-points) to 20 s (bands at 55 k-points) on 16 vCPUs (AMD EPYC), summing to 68 s.", "Our DFT code, r²SCAN single point with band energies (20 atoms, 32 k-points, bands at 4 k-points): 22 s on 4 vCPUs (AMD EPYC).", "Our DFT code, HSE06 single point with band energies (20 atoms, 32 k-points, bands at 5 k-points): 4.8 min on 32 vCPUs (AMD EPYC).", "Our DFT code, r²SCAN DFPT Γ-point phonons, permittivity and Born charges with their ground state (20 atoms, 40 k-points, further k-points of its own for the field's response): 4.8 min on 16 vCPUs (AMD EPYC).", "pydefect, finite-size charge corrections, 8 runs: 2 to 3 s each on 4 vCPUs (AMD EPYC), summing to 20 s.", "Its runs, timed or not, include those on the perfect crystal, and the semilocal search for the defect's structures."]}}